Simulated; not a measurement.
{"formula": "Cs3H2I3", "space_group": "P-1", "property": "Bader charges", "method": {"name": "r²SCAN+rVV10, with Bader's analysis of the density", "program": "our DFT code", "known_error": "In our tests on over 100 crystals, our DFT code's and VASP's mean charges of an element differed by 0.01 e in the median, and by about 0.3 e at most, in perchlorates, where our DFT code's match a calculation with all the electrons."}, "notes": ["A Bader charge is not an oxidation state: in a salt it's usually smaller, and in an alloy it also counts how the atoms share the space.", "Our own script averages the atoms' charges, and gives any maximum of the density on a bond between two like atoms of a non-metal or metalloid to those atoms.", "The values leave out spin–orbit coupling.", "The remaining notes are on the crystal's structure and ground state.", "The gap in r²SCAN+rVV10 is typically 20 to 30% too narrow, by our tests.", "With spin–orbit coupling a gap in r²SCAN+rVV10 is usually too narrow, so it needn't be nearer the real one than the gap without."], "structure": {"cell": {"a": 4.708, "b": 6.605, "c": 11.038, "alpha": 105.23, "beta": 103.68, "gamma": 96.31}, "sites": [["Cs", "1a", 0, 0, 0], ["Cs", "2i", 0.1585, 0.6756, 0.3056], ["H", "2i", 0.4848, 0.5443, 0.5256], ["I", "1e", 0.5, 0.5, 0], ["I", "2i", 0.2659, 0.8617, 0.6899]], "relaxed_in": "r²SCAN+rVV10", "starting_structure": "a calculated one from the Alexandria database"}, "values": {"mean_charges_e": {"Cs": 0.82, "H": -0.03, "I": -0.8}, "mean_basin_volumes_Å3": {"Cs": 40.8, "H": 8.1, "I": 58.2}}, "ground_state": {"method": "r²SCAN+rVV10", "program": "our DFT code", "energy_above_hull_meV_per_atom": 49, "magnetic_order": "none"}, "run_times": {"this_property": ["Our DFT code, r²SCAN+rVV10 single point with Bader charges (8 atoms, 120 k-points): 12 s on 16 vCPUs (Intel Xeon)."]}}